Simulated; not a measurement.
{"formula": "BeBrF", "space_group": "P2_1/c", "property": "effective masses", "method": {"name": "r²SCAN+rVV10 without spin–orbit coupling or phonons, as the bare bands' conductivity masses, averaged over each edge's carriers at 300 K", "program": "The DFT code and BoltzTraP2 26.3.1", "known_error": "We have no test on bands as narrow as its holes', whose masses depend strongly on the functional, and whose real carriers often hop as small polarons, while in our tests the electrons' masses of 12 semiconductors were 8% off HSE06's."}, "notes": ["The layers lie in the bc plane.", "A carrier's mass is the harmonic mean over directions.", "The distance to the next band is the least at one k-point, among the states within 0.1 eV of the edge.", "Values are capped at 50 mₑ. A heavier mass is only rough, and the interpolation's noise can make it far too light.", "Coordinates of k are in the reciprocal axes of the conventional cell.", "The remaining notes are on the crystal's structure and ground state.", "The gap of a halide in r²SCAN+rVV10 is typically 25 to 35% too narrow, by our tests."], "values": {"electron_mass_mₑ": 0.44, "electron_masses_by_direction_mₑ": {"along c": 0.39, "along b": 0.45, "normal to the bc plane": 0.48}, "electron_mass_within_layers_mₑ": 0.42, "electron_density_of_states_mass_mₑ": 0.43, "effective_density_of_conduction_states_at_300_K_per_cm3": 7e+18, "conduction_bottom_at": "Γ", "distance_to_the_next_conduction_band_eV": 0.85, "hole_mass_mₑ": 3.3, "hole_masses_by_direction_mₑ": {"along c": 1.6, "along b": 3.4, "normal to the bc plane": "over 50"}, "hole_mass_within_layers_mₑ": 2.2, "hole_density_of_states_mass_mₑ": 6.2, "effective_density_of_valence_states_at_300_K_per_cm3": 3.9e+20, "valence_top_at": "near k = (0.3, 0, −0.04)", "distance_to_the_next_valence_band_eV": 0.03}, "structure": {"cell": {"a": 7.114, "b": 4.713, "c": 6.98, "beta": 103.96}, "sites": [["Be", "4e", 0.1241, 0.1687, 0.2812], ["Br", "4e", 0.3108, 0.2573, 0.0781], ["F", "4e", 0.0568, 0.6421, 0.7604]], "relaxed_in": "r²SCAN+rVV10", "starting_structure": "a calculated one from the Alexandria database"}, "ground_state": {"method": "r²SCAN+rVV10", "program": "dft", "energy_above_hull_meV_per_atom": 14, "magnetic_order": "none"}, "notes_on_the_results": {"notes": ["The valence band comes within 0.02 eV of its top at Γ too.", "Holes, whose edge lies at a point near k = (0.3, 0, −0.04): 1.62 mₑ along c, 3.36 along b and 170 normal to the bc plane, with a harmonic mean of 3.26. Within the layers the mass runs from 1.62 mₑ along c to 3.36 along b, with a harmonic mean of 2.19. Their band comes within 0.02 eV of that edge at Γ, where the gap counts as direct. Their density-of-states mass, with all bands and valleys, is 6.24 mₑ. At the edge's own wavevector, the next band lies 0.06 eV lower. Among the states within 0.1 eV of the edge, that vertical distance falls to about 0.03 eV."]}, "run_times": {"this_property": ["r²SCAN+rVV10 single point with band energies, 5 runs (12 atoms, 50 k-points): from 5 s (bands at 74 k-points) to 15 s (bands at 320 k-points) on 16 vCPUs (AMD EPYC), summing to 42 s.", "r²SCAN+rVV10 single point with band energies, 2 runs (12 atoms, 50 k-points): 5 s (bands at 1 k-point) and 8 s (bands at 29 k-points) on 4 vCPUs (AMD EPYC).", "BoltzTraP2, band interpolation and Boltzmann transport (12 atoms, 4 bands, 623 irreducible k-points): 28 s on 4 vCPUs (AMD EPYC).", "Together these used 14 vCPU-minutes."]}}